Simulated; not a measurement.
{"formula": "Si2H6S", "space_group": "Pbcn", "property": "orbital make-up of the electronic states", "method": {"name": "r²SCAN+rVV10, with Löwdin's projections of the states", "program": "our DFT code", "known_error": "In our tests on 61 crystals, our DFT code and VASP agreed within 0.05 eV on a centre and 1 point on a share nine times in ten, but another choice of orbitals often changes a share by 10 to 60% of itself, and typically moves a centre by 0.1 eV, or by 0.3 for an early metal's d and 0.7 for a metal's p."}, "notes": ["Our DFT code projects the states on free atoms' orbitals, made orthogonal by Löwdin's method, and our own script averages over energy, so counts and shares are approximate.", "A shell's centre is the mean energy of the middle 80% of its filled states, over all its element's atoms, and its marks are the means around their 10% and 90% points. Its count includes its share of the bonds, so a formally empty shell has one too.", "Energies are from the valence-band top, and states are counted down to −12 eV, or −17 for Si 3p and S 3p. A shell may have gaps between its marks, so its centre is a mean and needn't be a level. Weight in a distant band can pull a mark far out, and the centre too.", "The shares of the highest filled and the lowest empty state are means over any states that are degenerate with them. Those within 0.3 eV can differ, since a flatter band nearby can outweigh that state.", "The rest of the states lies in shells that aren't named, such as most elements' outer s, or in no orbital, as between the atoms.", "The remaining notes are on the crystal's structure and ground state.", "In a crystal of molecules, the gap in r²SCAN+rVV10 was typically 35 to 45% narrower than by G₀W₀ in our tests."], "structure": {"cell": {"a": 7.829, "b": 14.474, "c": 8.618}, "sites": [["Si", "8d", 0.0773, 0.2178, 0.0095], ["Si", "8d", 0.2428, 0.4715, 0.4017], ["H", "8d", 0.0904, 0.1701, 0.4977], ["H", "8d", 0.0765, 0.0042, 0.8715], ["H", "8d", 0.0752, 0.2947, 0.1221], ["H", "8d", 0.1416, 0.4469, 0.9487], ["H", "8d", 0.1277, 0.2492, 0.8523], ["H", "8d", 0.1682, 0.4265, 0.2628], ["S", "8d", 0.2325, 0.377, 0.5946]], "relaxed_in": "r²SCAN+rVV10", "starting_structure": "a measured one from the Crystallography Open Database"}, "values": {"filled_shells": {"Si 3p": {"electrons_per_atom": 2.4, "centre_eV": -2.9, "lower_mark_eV": null, "upper_mark_eV": -1.7}, "H 1s": {"electrons_per_atom": 1.1, "centre_eV": -3.38, "lower_mark_eV": -7.4, "upper_mark_eV": -1.3}, "S 3p": {"electrons_per_atom": 4.6, "centre_eV": -1.65, "lower_mark_eV": -5.1, "upper_mark_eV": -0.1}}, "shares_within_0.3_eV_of_the_valence_band_top_percent": {"S 3p": 79, "H 1s": 17, "Si 3p": 1, "the rest": 3}, "shares_within_0.3_eV_of_the_conduction_band_bottom_percent": {"Si 3p": 51, "H 1s": 14, "S 3p": 8, "the rest": 27}, "shares_of_the_highest_filled_state_percent": {"S 3p": 81, "H 1s": 15, "Si 3p": 2, "the rest": 2}, "shares_of_the_lowest_empty_state_percent": {"Si 3p": 54, "S 3p": 12, "H 1s": 2, "the rest": 32}}, "ground_state": {"method": "r²SCAN+rVV10", "program": "our DFT code", "energy_above_hull_meV_per_atom": 0, "magnetic_order": "none"}, "notes_on_the_results": {"notes": ["Part of Si 3p lies far down, among the s bands, which pull its lower mark down to −6.7 eV, so that isn't given as a value.", "The remaining notes are on the crystal's structure and ground state.", "Its volume ends 6% smaller than in the measured structure from which it began. The calculation leaves out thermal and zero-point expansion."]}, "run_times": {"this_property": ["Our DFT code, r²SCAN+rVV10 single point with density of states (72 atoms, 36 k-points, 196-point k-mesh for the density of states): 81 s on 16 vCPUs (AMD EPYC)."]}}